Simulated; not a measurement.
{"formula": "Ni6MnO8", "space_group": "Fm-3m", "property": "surface energy and band edges", "of": {"face": "(2 1 0)", "terminations": ["Ni4O4, with O at 0.77 Å beneath it as cut", "O, with Ni2MnO2 at 0.16 Å beneath it as cut"]}, "method": {"name": "r²SCAN+U (U = 2.4 eV on Ni and 1.7 eV on Mn) on a slab", "program": "dft"}, "notes": ["The cut breaks 23.2 Ni–O (2.08 to 2.09 Å) and 3.9 Mn–O (1.91 Å) bonds per nm², for the two new faces together.", "The slab's two sides differ, so its energy and stress are their means, and any pair of numbers is in the order of the terminations.", "With a U, the d or f electrons at a face may have several states, and no other was sought.", "The slab is bare and stoichiometric. A learned potential (PET-OMat) chose its cut.", "The remaining notes are on the crystal's structure and ground state.", "In our tests on oxides, the gap in r²SCAN with a U missed measured ones by 0.5 eV on average, and was about as often too wide as too narrow.", "r²SCAN+U can choose the wrong magnetic order, or give one to a crystal that really has none."], "caution": "Some of these results are doubtful; see the notes after them.", "values": {"mean_surface_energy_J_per_m2": null, "ionisation_energy_eV": null, "electron_affinity_eV": null}, "structure": {"cell": {"a": 8.333}, "sites": [["Ni", "24d", 0, 0.25, 0.25], ["Mn", "4a", 0, 0, 0], ["O", "8c", 0.25, 0.25, 0.25], ["O", "24e", 0.2287, 0, 0]], "relaxed_in": "r²SCAN+U (U = 2.4 eV on Ni and 1.7 eV on Mn)", "starting_structure": "a measured one from the Crystallography Open Database", "slab": {"atoms": 135, "thickness_A": 16.8, "surface_cell": {"a": 8.33, "b": 10.21, "gamma": 66.0}}}, "ground_state": {"method": "r²SCAN+U", "program": "dft", "energy_above_hull_meV_per_atom": 1, "magnetic_order": "ferrimagnetic", "kind_of_order_is_decided_in_this_method": false}, "notes_on_the_results": {"notes": ["As cut, the slab has an electric field inside, from a polar cut or from charge that passes between its sides, and it wasn't relaxed. Another termination of this face needn't have one. Such a field tilts a slab's levels, and makes its energy depend on its thickness. So its figures are unreliable, and none is given as a value.", "The remaining notes are on the crystal's structure and ground state.", "The magnetic order is undecided, since most of the net moment is that of Mn spins, alone or in chains or layers, on which the other spins' couplings largely cancel, and no order was obtained that differs only in that these alternate.", "In its magnetic order, a distortion strains the crystal by up to 0.3%, which is averaged out in the structure that is given."], "on_the_method": {"known_error": "None applies, since it gives no value."}}, "run_times": {"this_property": ["The learned potential PET-OMat, first guess at the structure, which DFT may not use (15 atoms): 9 s on 4 vCPUs (AMD EPYC).", "The learned potential PET-OMat, screening and relaxations of candidate slabs, 3 runs: from 52 s (at most 96 atoms, 1 face) to 2.8 min (at most 96 atoms, 6 faces) on 16 vCPUs, summing to 5.5 min.", "r²SCAN+U single point, 6 runs (spin-polarised): from 26 s (45 atoms, 9 k-points, cell with vacuum) to 4.7 min (135 atoms, 6 k-points, cell with vacuum) on 16 vCPUs (AMD EPYC), summing to 16 min.", "r²SCAN+U single point (15 atoms, 78 k-points, spin-polarised): 43 s on 4 vCPUs (AMD EPYC).", "r²SCAN+U single point, 2 runs (135 atoms, 42 k-points, spin-polarised, cell with vacuum): 17 to 19 min each on 32 vCPUs (AMD EPYC).", "r²SCAN+U single point, 2 runs (spin-polarised): 47 s (15 atoms, 96 k-points) and 4.5 min (45 atoms, 16 k-points, cell with vacuum) on 4 vCPUs (Intel Xeon).", "r²SCAN+U relaxation in a fixed cell (45 atoms, 9 k-points, spin-polarised, cell with vacuum, 5 steps): 6 s on one H100 GPU.", "r²SCAN+U relaxation in a fixed cell (75 atoms, 9 k-points, spin-polarised, cell with vacuum, 4 steps): 91 s on 16 vCPUs (AMD EPYC).", "r²SCAN+U single point with band energies (75 atoms, 16 k-points, bands at 28 k-points, spin-polarised, cell with vacuum): 5.3 min on 16 vCPUs (AMD EPYC).", "r²SCAN+U single point with band energies (15 atoms, 4×4×4 k-mesh, bands at 1 k-point, spin-polarised): 12 s on 4 vCPUs (AMD EPYC).", "HSE06 single point with band energies (15 atoms, 4×4×4 k-mesh, bands at 1 k-point, spin-polarised): 2.8 min on 16 vCPUs (Intel Xeon).", "HSE06 single point (45 atoms, 9 k-points, spin-polarised, cell with vacuum): 3.5 min on 16 vCPUs (AMD EPYC).", "Together these used 29 vCPU-hours and 6 s of an H100.", "These runs were for 3 cuts of its faces together."]}}